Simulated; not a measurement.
{"series": "Wet etching by acetic acid, with 3 further water molecules: Si–OSiH₃, with OH or OSiH₃ on the centre", "what_changes": "the number of OSiH₃ groups on the centre", "about": "These values are gathered from the members' own records, and the series may have further members that aren't given here. A pair of members is compared in the methods that have both. The methods disagree on it if two put it in opposite orders, each by more than any stated margin, and it's otherwise too close to tell if one is within that margin. Signs are counted likewise. A percentage is null where the mean size is within the margin. Agreement between methods doesn't show that they're right.", "quantities": [{"quantity": "the free-energy barrier at 25 °C, in kJ/mol, as the largest rise from the separate reactants, their complex or an intermediate", "methods_and_checks": ["Each cluster is a free molecule, whose name gives the bond that breaks after a dash, or as atoms 1 and 2 of its SMILES, and one step's rate isn't a film's etch rate. The functionals' values are def2-TZVPD single points by PySCF 2.15.1, in SMD water unless another continuum is named, on B3LYP-D4's structures, which a learned potential proposed, and with B3LYP-D4's vibrations. Any CCSD(T) is Psi4 1.11's DLPNO, with MP2's correction to the basis limit and ωB97M-V's solvation. The separate reactants are the cluster alone, and the etchant with its waters, each at 1 mol/L but for water, which is pure. Every method's barrier is along the path whose top is the lowest found by ωB97M-V, though it may start from a minimum beside that path, and every method's highest free energy is on that same path, which needn't be the lowest by the other methods. These calculations missed their check against measurements. ωB97M-V's barriers are 13 kJ/mol (17%) off on average for molecules in water, and order 49 of 53 clearly different pairs rightly, but its differences are about as far off as the measured ones are large. Against films' etch rates it's 27 kJ/mol (30%) off for Si, Ge and their compounds, and 44 (54%) too low for metals' oxides. It orders only 24 of 35 clear pairs of films rightly, and wrongly makes nitride faster than silica in dilute HF, and Ge slower than Si in H₂O₂."], "members": [{"member": "Si(OH)₃–OSiH₃", "note": "Associative.", "ωB97M-V": 79.2, "PBE0-D3(BJ)": 79.9, "r²SCAN-D4": 73.5, "LC-ωPBE-D3(BJ)": 80.1, "ωB97M-V in C-PCM": 88.0}, {"member": "Si(OSiH₃)(OH)₂–OSiH₃", "note": "Associative.", "ωB97M-V": 77.6, "PBE0-D3(BJ)": 81.5, "r²SCAN-D4": 76.5, "LC-ωPBE-D3(BJ)": 82.8, "ωB97M-V in C-PCM": 86.9}, {"member": "Si(OSiH₃)₂(OH)–OSiH₃", "note": "Associative.", "ωB97M-V": 79.2, "PBE0-D3(BJ)": 81.4, "r²SCAN-D4": 78.2, "LC-ωPBE-D3(BJ)": 80.4, "ωB97M-V in C-PCM": 89.1}], "agreement": {"margin": 4.0, "all methods": {"on_each_member's_sign": {"agree": 3, "disagree": 0}, "on_each_pair's_order": {"agree": 0, "disagree": 0, "too_close_to_tell": 3}}, "PBE0-D3(BJ) against ωB97M-V": {"on_each_member's_sign": {"agree": 3, "disagree": 0}, "on_each_pair's_order": {"agree": 0, "disagree": 0, "too_close_to_tell": 3}, "mean_difference": 2.27, "mean_absolute_difference_as_percent_of_the_mean_size": 2.9, "mean_absolute_difference_in_changes_between_members_as_percent_of_their_mean_size": null}, "r²SCAN-D4 against ωB97M-V": {"on_each_member's_sign": {"agree": 3, "disagree": 0}, "on_each_pair's_order": {"agree": 0, "disagree": 0, "too_close_to_tell": 3}, "mean_difference": -2.6, "mean_absolute_difference_as_percent_of_the_mean_size": 3.3, "mean_absolute_difference_in_changes_between_members_as_percent_of_their_mean_size": null}, "LC-ωPBE-D3(BJ) against ωB97M-V": {"on_each_member's_sign": {"agree": 3, "disagree": 0}, "on_each_pair's_order": {"agree": 0, "disagree": 0, "too_close_to_tell": 3}, "mean_difference": 2.43, "mean_absolute_difference_as_percent_of_the_mean_size": 3.1, "mean_absolute_difference_in_changes_between_members_as_percent_of_their_mean_size": null}, "ωB97M-V in C-PCM against ωB97M-V": {"on_each_member's_sign": {"agree": 3, "disagree": 0}, "on_each_pair's_order": {"agree": 0, "disagree": 0, "too_close_to_tell": 3}, "mean_difference": 9.33, "mean_absolute_difference_as_percent_of_the_mean_size": 11.9, "mean_absolute_difference_in_changes_between_members_as_percent_of_their_mean_size": null}}}, {"quantity": "the path's highest free energy above the separate reactants at 25 °C, in kJ/mol", "methods_and_checks": ["Each cluster is a free molecule, whose name gives the bond that breaks after a dash, or as atoms 1 and 2 of its SMILES, and one step's rate isn't a film's etch rate. The functionals' values are def2-TZVPD single points by PySCF 2.15.1, in SMD water unless another continuum is named, on B3LYP-D4's structures, which a learned potential proposed, and with B3LYP-D4's vibrations. Any CCSD(T) is Psi4 1.11's DLPNO, with MP2's correction to the basis limit and ωB97M-V's solvation. The separate reactants are the cluster alone, and the etchant with its waters, each at 1 mol/L but for water, which is pure. Every method's barrier is along the path whose top is the lowest found by ωB97M-V, though it may start from a minimum beside that path, and every method's highest free energy is on that same path, which needn't be the lowest by the other methods. These calculations missed their check against measurements. ωB97M-V's barriers are 13 kJ/mol (17%) off on average for molecules in water, and order 49 of 53 clearly different pairs rightly, but its differences are about as far off as the measured ones are large. Against films' etch rates it's 27 kJ/mol (30%) off for Si, Ge and their compounds, and 44 (54%) too low for metals' oxides. It orders only 24 of 35 clear pairs of films rightly, and wrongly makes nitride faster than silica in dilute HF, and Ge slower than Si in H₂O₂."], "members": [{"member": "Si(OH)₃–OSiH₃", "ωB97M-V": 79.2, "PBE0-D3(BJ)": 79.9, "r²SCAN-D4": 73.5, "LC-ωPBE-D3(BJ)": 80.1, "ωB97M-V in C-PCM": 88.0}, {"member": "Si(OSiH₃)(OH)₂–OSiH₃", "ωB97M-V": 77.6, "PBE0-D3(BJ)": 81.5, "r²SCAN-D4": 76.5, "LC-ωPBE-D3(BJ)": 82.8, "ωB97M-V in C-PCM": 86.9}, {"member": "Si(OSiH₃)₂(OH)–OSiH₃", "ωB97M-V": 79.2, "PBE0-D3(BJ)": 81.4, "r²SCAN-D4": 78.2, "LC-ωPBE-D3(BJ)": 80.4, "ωB97M-V in C-PCM": 89.1}], "agreement": {"margin": 4.0, "all methods": {"on_each_member's_sign": {"agree": 3, "disagree": 0}, "on_each_pair's_order": {"agree": 0, "disagree": 0, "too_close_to_tell": 3}}, "PBE0-D3(BJ) against ωB97M-V": {"on_each_member's_sign": {"agree": 3, "disagree": 0}, "on_each_pair's_order": {"agree": 0, "disagree": 0, "too_close_to_tell": 3}, "mean_difference": 2.27, "mean_absolute_difference_as_percent_of_the_mean_size": 2.9, "mean_absolute_difference_in_changes_between_members_as_percent_of_their_mean_size": null}, "r²SCAN-D4 against ωB97M-V": {"on_each_member's_sign": {"agree": 3, "disagree": 0}, "on_each_pair's_order": {"agree": 0, "disagree": 0, "too_close_to_tell": 3}, "mean_difference": -2.6, "mean_absolute_difference_as_percent_of_the_mean_size": 3.3, "mean_absolute_difference_in_changes_between_members_as_percent_of_their_mean_size": null}, "LC-ωPBE-D3(BJ) against ωB97M-V": {"on_each_member's_sign": {"agree": 3, "disagree": 0}, "on_each_pair's_order": {"agree": 0, "disagree": 0, "too_close_to_tell": 3}, "mean_difference": 2.43, "mean_absolute_difference_as_percent_of_the_mean_size": 3.1, "mean_absolute_difference_in_changes_between_members_as_percent_of_their_mean_size": null}, "ωB97M-V in C-PCM against ωB97M-V": {"on_each_member's_sign": {"agree": 3, "disagree": 0}, "on_each_pair's_order": {"agree": 0, "disagree": 0, "too_close_to_tell": 3}, "mean_difference": 9.33, "mean_absolute_difference_as_percent_of_the_mean_size": 11.9, "mean_absolute_difference_in_changes_between_members_as_percent_of_their_mean_size": null}}}, {"quantity": "the free energy of the whole reaction with the neutral reagent, between separate molecules with no explicit water at 25 °C, in kJ/mol", "methods_and_checks": ["Each cluster is a free molecule, whose name gives the bond that breaks after a dash, or as atoms 1 and 2 of its SMILES, and one step's rate isn't a film's etch rate. The functionals' values are def2-TZVPD single points by PySCF 2.15.1, in SMD water unless another continuum is named, on B3LYP-D4's structures, which a learned potential proposed, and with B3LYP-D4's vibrations. Any CCSD(T) is Psi4 1.11's DLPNO, with MP2's correction to the basis limit and ωB97M-V's solvation. The separate reactants are the cluster alone, and the etchant with its waters, each at 1 mol/L but for water, which is pure.", "Against eight measured equilibria, ωB97M-V's net reactions are 28 kJ/mol (109%) too favourable for the four in which HF replaces a borate's OH, and 6 (47%) off on average for the rest."], "members": [{"member": "Si(OH)₃–OSiH₃", "ωB97M-V": 28.0, "PBE0-D3(BJ)": 29.9, "r²SCAN-D4": 28.5, "LC-ωPBE-D3(BJ)": 30.6, "CCSD(T)": 29.7, "ωB97M-V in C-PCM": 28.7}, {"member": "Si(OSiH₃)(OH)₂–OSiH₃", "ωB97M-V": 27.6, "PBE0-D3(BJ)": 30.5, "r²SCAN-D4": 28.1, "LC-ωPBE-D3(BJ)": 30.6, "CCSD(T)": 29.5, "ωB97M-V in C-PCM": 29.0}, {"member": "Si(OSiH₃)₂(OH)–OSiH₃", "ωB97M-V": 25.7, "PBE0-D3(BJ)": 29.9, "r²SCAN-D4": 27.0, "LC-ωPBE-D3(BJ)": 29.6, "CCSD(T)": 27.7, "ωB97M-V in C-PCM": 26.9}], "agreement": {"margin": 4.0, "all methods": {"on_each_member's_sign": {"agree": 3, "disagree": 0}, "on_each_pair's_order": {"agree": 0, "disagree": 0, "too_close_to_tell": 3}}, "PBE0-D3(BJ) against ωB97M-V": {"on_each_member's_sign": {"agree": 3, "disagree": 0}, "on_each_pair's_order": {"agree": 0, "disagree": 0, "too_close_to_tell": 3}, "mean_difference": 3.0, "mean_absolute_difference_as_percent_of_the_mean_size": 11.1, "mean_absolute_difference_in_changes_between_members_as_percent_of_their_mean_size": null}, "r²SCAN-D4 against ωB97M-V": {"on_each_member's_sign": {"agree": 3, "disagree": 0}, "on_each_pair's_order": {"agree": 0, "disagree": 0, "too_close_to_tell": 3}, "mean_difference": 0.767, "mean_absolute_difference_as_percent_of_the_mean_size": 2.8, "mean_absolute_difference_in_changes_between_members_as_percent_of_their_mean_size": null}, "LC-ωPBE-D3(BJ) against ωB97M-V": {"on_each_member's_sign": {"agree": 3, "disagree": 0}, "on_each_pair's_order": {"agree": 0, "disagree": 0, "too_close_to_tell": 3}, "mean_difference": 3.17, "mean_absolute_difference_as_percent_of_the_mean_size": 11.7, "mean_absolute_difference_in_changes_between_members_as_percent_of_their_mean_size": null}, "CCSD(T) against ωB97M-V": {"on_each_member's_sign": {"agree": 3, "disagree": 0}, "on_each_pair's_order": {"agree": 0, "disagree": 0, "too_close_to_tell": 3}, "mean_difference": 1.87, "mean_absolute_difference_as_percent_of_the_mean_size": 6.9, "mean_absolute_difference_in_changes_between_members_as_percent_of_their_mean_size": null}, "ωB97M-V in C-PCM against ωB97M-V": {"on_each_member's_sign": {"agree": 3, "disagree": 0}, "on_each_pair's_order": {"agree": 0, "disagree": 0, "too_close_to_tell": 3}, "mean_difference": 1.1, "mean_absolute_difference_as_percent_of_the_mean_size": 4.1, "mean_absolute_difference_in_changes_between_members_as_percent_of_their_mean_size": null}}}]}